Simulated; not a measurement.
{"property": "adsorption energy", "adsorbate": "RuCp2", "adsorbate_name": "bis(cyclopentadienyl)ruthenium", "adsorbate_formula": "C10H10Ru", "surface": "bare bixbyite In₂O₃(111)", "series": ["Adsorption of compounds of Ru on bare bixbyite In₂O₃(111), changing the ligands", "Adsorption of the compounds MCp2 on bare bixbyite In₂O₃(111), changing the central atom M", "Adsorption of RuCp2 on bare oxides, changing the oxide", "Adsorption of RuCp2 on bixbyite In₂O₃(111), changing how the surface is ended"], "definition": "The energy of the slab with one adsorbate, less those of the relaxed clean slab and the free adsorbate, so that a negative one means binding. It has no zero-point, thermal or spin–orbit term.", "method": "Plane-wave PAW DFT, with a dipole correction and Gaussian smearing of 0.01 eV, extrapolated to none. r²SCAN+rVV10 relaxed the slabs at a cutoff of 570 eV with the Γ point. rev-vdW-DF2, RPBE-D3, HSE06-D3 and ωB97M-V are self-consistent single points on those structures, at 510 eV (570 for ωB97M-V). D3 is the dftd3 library's, with zero damping for RPBE and Becke–Johnson damping for HSE06. The free adsorbate is in a box, at Γ, relaxed from a conformer that the learned potential OrbMol chose. The DFT code's cutoffs are the middle of a smooth edge, and its single points have its search for lower electronic states. The slab's runs have no spin, and that with the adsorbate was tested for a magnetic state.", "slab": "The slab was cut from the bulk crystal, with 3 trilayers, of which the lowest is held. Its back is bare and relaxed. Its cell has 72 O and 48 In, and one adsorbate on one side, which is 0.56 per nm².", "search": "The learned potential PET-MAD with D3 and another learned potential proposed poses from 240 starts and 48 further moves. DFT took a few steps in 14 trials, and went on to relax 2. The search was for the whole molecule, and didn't look for its reactions, whose products may lie much lower. A further search with PET-MAD, from 80 more starts, let the molecule's ligands slip on its metal, and DFT's trials include its best whole poses. Starts were put in contact, so a barrier may lie between the gas and a structure here.", "known_errors": "Against 25 measured energies of small molecules on bare MgO, TiO₂ and ZnO, r²SCAN+rVV10 passed our check. It missed them by 0.12 eV on average (20% of their mean), always binding too strongly, and changes between like cases by 0.08 eV (23%). The other methods' errors in the energies were 9% in rev-vdW-DF2, 17% in RPBE-D3, 24% in HSE06-D3 and 19% in ωB97M-V. None of those adsorbates had Ru, so this case counts as unchecked. In 76 adsorptions of molecules on silicon and, less often, its oxide and nitride, mostly weak ones, the mean differences from our values corrected to CCSD(T) were 8% (0.05 eV) for r²SCAN+rVV10, 10% for rev-vdW-DF2, 12% for ωB97M-V, 15% for RPBE-D3 and 17% for HSE06-D3. In 70 random cases, two searches that were at least as thorough as this one differed by over 0.05 eV in five (by up to 1.2 eV, or about 50%), and in a sixth only one of them found a minimum with the molecule whole. So a lower structure is missed in a few per cent or more. In 25 cases, 1.3 to 2 times the area moved the energy by 0.02 eV on average (1%), and 0.19 at most. In 27 cases on nine crystalline faces, a slab half as thick again moved it by 0.01 eV on average (1%) and 0.08 at most, but on rutile TiO₂(110) the thickness moved it by up to 0.3 eV (12%).", "adsorption_energy_eV": {"r²SCAN+rVV10": -1.16, "rev-vdW-DF2": -0.9, "RPBE-D3": -0.87, "HSE06-D3": -1.17, "ωB97M-V": -1.17}, "agreement": "The 5 functionals agree on the sign. They span 0.30 eV, or 26% of r²SCAN+rVV10's value.", "log10_of_the_desorption_rate_per_s": {"about": "Only an estimate, which takes the binding energy for the barrier. Its prefactor of 1e16 per second is assumed, and could be off by two or three powers of ten. Each 0.1 eV of error in the energy is about another, and r²SCAN+rVV10 mostly binds too strongly, so the true rate is probably higher, and may lie outside the range. A reaction may come first.", "150 °C": {"r²SCAN+rVV10": 2, "range_over_the_functionals": [2, 6]}, "300 °C": {"r²SCAN+rVV10": 6, "range_over_the_functionals": [6, 8]}}, "in_r²SCAN+rVV10": {"geometry": {"about": "A bond here is a distance within 0.4 Å of the sum of two covalent radii, or 0.3 Å with H.", "binding": "No atom of it is within bonding distance of the surface, and it has no ordinary hydrogen bond.", "pair_that_comes_nearest_to_a_bond_ang": {"adsorbate C to surface In": 2.89}, "height_of_its_lowest_C_over_the_outermost_O_ang": 1.51, "its_most_changed_bonds_free_and_adsorbed_ang": {"Ru–C": [[2.178, 2.167], [2.177, 2.168], [2.177, 2.171], [2.177, 2.175]], "C–C": [[1.429, 1.44], [1.429, 1.437], [1.429, 1.436], [1.429, 1.435]]}, "largest_move_in_the_slab_but_for_H_ang": {"O": 0.1}, "shortest_distance_to_its_periodic_images_ang": 9.94}, "parts_of_the_energy_eV": {"straining_the_slab": 0.07, "straining_the_adsorbate": 0.02, "joining_the_two_in_those_shapes": -1.25}, "rVV10's_term_within_the_whole_eV": -0.49, "bader_charges_e": {"net_on_the_adsorbate's_atoms": 0.07}, "dipole_of_the_free_adsorbate_debye": 0.0, "shift_of_the_vacuum_level_on_adsorption_eV": -0.67, "other_relaxed_structures": [{"binding": "No atom of it is within bonding distance of the surface, and it has no ordinary hydrogen bond.", "energy_from_the_same_zero_eV": -0.98}], "structure": {"about": "In Å, from the slab's nearest atom, with z along the outward normal.", "cell_ang": [[14.324, 0.0, 0.0], [-7.162, 12.405, 0.0], [0.0, 0.0, 29.0]], "adsorbate": ["Ru -3.74 -0.37 3.38", "C -2.86 0.55 5.14", "C -2.49 -0.82 5.09", "C -3.68 -1.60 5.17", "C -4.79 -0.71 5.26", "C -4.28 0.62 5.24", "H -2.18 1.39 5.10", "H -1.48 -1.21 5.01", "H -3.74 -2.68 5.15", "H -5.83 -0.99 5.33", "H -4.87 1.53 5.29", "C -2.68 -0.70 1.51", "C -3.14 0.66 1.57", "C -4.57 0.64 1.63", "C -5.00 -0.73 1.65", "C -3.83 -1.56 1.56", "H -1.64 -1.01 1.45", "H -2.51 1.54 1.60", "H -5.21 1.51 1.73", "H -6.03 -1.05 1.69", "H -3.81 -2.64 1.58"], "nearest_atoms_of_the_slab": ["O 0.00 0.00 0.00", "O -1.66 3.20 -0.34", "O -5.58 3.10 -0.46", "In -1.52 1.14 -0.96", "O -7.29 0.13 -0.51", "In -5.48 1.02 -1.08", "In -3.32 -2.33 -1.30", "O -1.58 -3.22 -0.50", "In -0.04 -1.85 -1.12", "O -5.06 -1.18 -1.47", "O -1.90 -0.77 -1.86", "In -7.18 -1.78 -1.36", "O -3.51 1.66 -1.63", "O -3.86 -4.48 -1.33", "In -3.60 3.82 -0.87"]}}, "orbital_levels_from_the_vacuum_eV": {"about": "A thin slab's edges differ from a thick crystal's, and may be those of either face. An empty level within 1.2 eV of the vacuum is left out.", "r²SCAN+rVV10": {"clean_slab_over_the_whole_zone": {"highest_filled": -6.5, "lowest_empty": -5.09}, "free_adsorbate": {"highest_filled": -4.82}, "with_the_adsorbate_on_the_mesh": {"highest_filled": -5.38, "lowest_empty": -4.39, "shares_of_those_on_the_adsorbate": [0.98, 0.02]}}, "HSE06": {"clean_slab_over_the_whole_zone": {"highest_filled": -7.18, "lowest_empty": -4.79}, "free_adsorbate": {"highest_filled": -5.63}, "with_the_adsorbate_on_the_mesh": {"highest_filled": -6.16, "lowest_empty": -4.16, "shares_of_those_on_the_adsorbate": [0.98, 0.01]}}}, "runs_below": "They are those on the slab with its adsorbate, and any that ran out of memory. The references' had like inputs, and are left out with their warnings. The first steps were stopped after six on purpose, which the DFT code can call a failure.", "run_times": ["relaxations with a learned potential, and not DFT (141 atoms): 45 s on one shared H100.", "search for poses with the learned potential PET-MAD-S 1.6.0 and D3, 2 runs (141 atoms): 1,159 to 1,608 s each on 16 vCPUs (AMD EPYC, Intel Xeon).", "r²SCAN+rVV10 first steps from several poses in the DFT code, 4 runs (141 atoms): 415 to 1,458 s each on 8 vCPUs (AMD EPYC, Intel Xeon).", "r²SCAN+rVV10 relaxation, 2 runs (141 atoms): 76 to 826 s each on 8 vCPUs (AMD EPYC).", "r²SCAN+rVV10 single point, 2 runs (141 atoms): 221 to 283 s each on 16 vCPUs (AMD EPYC).", "rev-vdW-DF2 and RPBE single points (141 atoms): 90 s on 8 vCPUs (AMD EPYC).", "HSE06 single point (141 atoms): 21 s on one H200.", "ωB97M-V single point (141 atoms): 43 s on one H100."]}